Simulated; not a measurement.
{"formula": "Cr2SnGeO8", "space_group": "C2/m", "property": "electric field gradients and quadrupole couplings", "method": {"name": "r²SCAN+U (U = 1 eV on Cr)", "program": "dft", "known_error": "In our tests on 74 crystals, none a known magnet or with a U, 83 quadrupole couplings lay typically 10% from the measured ones, but small ones can be far off, and in four salts with nearly degenerate d orbitals Fe's Mössbauer splittings were mostly 1.6 to 3 times too large."}, "notes": ["The gradients are for atoms at rest. Vzz is the tensor's principal value of largest size. A coupling is the size of eQVzz/h, for the isotope's tabulated quadrupole moment Q (Stone, IAEA, INDC(NDS)-0833, 2021). A site's number counts its element's sites in the structure's order.", "Spin–orbit coupling is left out, which can move the gradients at and beside Sn. In our tests it moved some heavy elements' by next to nothing, and Bi's in Bi₂Se₃ by over half.", "The gradients are those of the magnetic state, whose order, uneven filling of the orbitals or slight distortion can give a site a gradient or an asymmetry that the structure's symmetry forbids. Where it makes a site's atoms differ, the largest is given. An NQR line leaves out the hyperfine field of that order, which would split it.", "The remaining notes are on the crystal's structure and ground state.", "r²SCAN+U can choose the wrong magnetic order, or give one to a crystal that really has none.", "With a U, an order of the d orbitals can distort a crystal far more than it really does."], "caution": "Some of these results are doubtful; see the notes after them.", "values": {"sites": {"Cr": {"Vzz_1e21_V_per_m2": -6.12, "asymmetry": 0.66, "isotope": "53Cr", "quadrupole_coupling_size_MHz": 22.2, "highest_NQR_line_MHz": 11.9}, "Sn": {"Vzz_1e21_V_per_m2": 6.9, "asymmetry": 0.88}, "Ge": {"Vzz_1e21_V_per_m2": 6.23, "asymmetry": 0.25, "isotope": "73Ge", "quadrupole_coupling_size_MHz": 29.5, "highest_NQR_line_MHz": 4.89}, "O1": {"Vzz_1e21_V_per_m2": 4.93, "asymmetry": 0.78, "Vzz_axis": "along a (towards a neighbouring Ge)", "isotope": "17O", "quadrupole_coupling_size_MHz": 3.05, "highest_NQR_line_MHz": 0.838}, "O2": {"Vzz_1e21_V_per_m2": -3.98, "asymmetry": 0.58, "Vzz_axis": "along b", "isotope": "17O", "quadrupole_coupling_size_MHz": 2.46, "highest_NQR_line_MHz": 0.699}, "O3": {"Vzz_1e21_V_per_m2": -9.83, "asymmetry": 0.39, "Vzz_axis": "along a", "isotope": "17O", "quadrupole_coupling_size_MHz": 6.08, "highest_NQR_line_MHz": 1.77}}}, "structure": {"cell": {"a": 6.426, "b": 6.365, "c": 5.957, "beta": 91.42}, "sites": [["Cr", "4i", 0.4983, 0, 0.7432], ["Sn", "2a", 0, 0, 0], ["Ge", "2c", 0, 0, 0.5], ["O", "4i", 0.3057, 0, 0.5053], ["O", "4i", 0.3175, 0, 0.0054], ["O", "8j", 0.0008, 0.1981, 0.7323]], "relaxed_in": "r²SCAN+U (U = 1 eV on Cr)", "starting_structure": "a calculated one from the Alexandria database"}, "ground_state": {"method": "r²SCAN+U", "program": "dft", "energy_above_hull_meV_per_atom": 65, "magnetic_order": "ferromagnetic"}, "notes_on_the_results": {"notes": ["By Löwdin's projections, O1's p orbital along the axis of Vzz holds 1.57 electrons, and the two across it 1.66 each on average; O2's p orbital along the axis of Vzz holds 1.71 electrons, and the two across it 1.63 each on average; O3's p orbital along the axis of Vzz holds 1.83 electrons, and the two across it 1.60 each on average. These counts move charge from anions to cations, so they compare only between sites with like neighbours, and to about 0.03 electron. In our tests such counts followed large changes of a gradient, but not always those of about 10%.", "Where the asymmetry is near 1, Vzz's sign and axis say little.", "The remaining notes are on the crystal's structure and ground state.", "The crystal's relaxation began in space group Cmmm with 12 atoms in the primitive cell, and didn't keep that symmetry.", "The gap depends on the magnetic order: on the k-points of the final runs in r²SCAN+U, an order with opposed spins at +4.6 meV per Cr has a gap about 0.3 eV wider than the given order's.", "The electrons with a U may settle in several states, and this is the lowest that a search found in this cell.", "In our tests on oxides of tetravalent or pentavalent Cr, so narrow a gap in r²SCAN with a U was typically a quarter of HSE06's. So it may be several times too narrow, though the only one that we could set against measurement was too wide."]}, "run_times": {"this_property": ["r²SCAN+U single point with electric field gradients (12 atoms, 384 k-points, spin-polarised): 21 s on 16 vCPUs (AMD EPYC).", "r²SCAN+U single point (12 atoms, 384 k-points, spin-polarised): 25 s on 16 vCPUs (AMD EPYC).", "Together these used 12 vCPU-minutes."]}}